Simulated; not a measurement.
{"formula": "MgCdGe2As4", "space_group": "I-4", "property": "Pockels effect", "method": {"name": "r²SCAN perturbation theory for χ⁽²⁾, the Raman tensors and the Born charges, and r²SCAN+rVV10 finite displacements for the vibrations at Γ, in a clamped cell at 0 K and at low optical frequency", "program": "The DFT code, with our own scripts for combining those by Veithen, Gonze and Ghosez's formula", "known_error": "In our tests on three crystals whose gaps in r²SCAN are under 1.5 eV, CdSe's r was 0.9 times the measured one, GaAs's 1.4 times, and CuCl's had the wrong sign."}, "notes": ["r is in Voigt's notation, with x, y and z along a, b and c. Symmetry gives the entries that aren't listed, and all change sign in the inverted crystal.", "Each largest value is over all polarisations of the light and directions of the field. The field's sense, which isn't given, is the one that makes r positive, and its parts' signs follow that.", "A field E changes the refractive index n by −n³rE/2."], "caution": "The crystal's structure or ground state is in some doubt; see the notes after the results.", "structure": {"cell": {"a": 5.949, "c": 11.142}, "sites": [["Mg", "2a", 0, 0, 0], ["Cd", "2c", 0, 0.5, 0.25], ["Ge", "2b", 0, 0, 0.5], ["Ge", "2d", 0, 0.5, 0.75], ["As", "8g", 0.2232, 0.2532, 0.6232]], "relaxed_in": "r²SCAN+rVV10", "starting_structure": "a calculated one from the Open Quantum Materials Database"}, "values": {"largest_r_pm_per_V": 5.19, "largest_n3r_pm_per_V": 207, "largest_n3r_over_the_permittivity_along_the_field_pm_per_V": 15.0, "of_the_largest_r": {"light_polarised": "at θ = 56° from z and φ = −44° from x", "field": "at θ = 52° from z and φ = −44° from x", "electrons_part_pm_per_V": 6.16, "ions_part_pm_per_V": -0.97, "clamped_permittivity_along_the_field": 13.8, "vibrations_that_give_most": [{"frequency_cm-1": 299, "part_pm_per_V": -0.31, "kinetic_energy": "67% on Mg and 27% on As"}, {"frequency_cm-1": 265, "part_pm_per_V": -0.23, "kinetic_energy": "50% on Ge and 47% on As"}, {"frequency_cm-1": 266, "part_pm_per_V": -0.17, "kinetic_energy": "55% on As and 44% on Ge"}]}, "r_pm_per_V": {"r63": -4.63, "r41": -4.42, "r13": 0.11, "r51": 0.1}, "electrons_parts_pm_per_V": {"r63": -5.52, "r41": -5.23, "r13": 0.11, "r51": 0.11}, "ions_parts_pm_per_V": {"r63": 0.89, "r41": 0.81, "r13": 0.0, "r51": -0.01}, "refractive_indices_for_light_polarised": {"across c": 3.386, "along c": 3.477}}, "ground_state": {"method": "r²SCAN+rVV10", "program": "dft", "energy_above_hull_meV_per_atom": 6, "magnetic_order": "none"}, "notes_on_the_results": {"notes": ["The electrons' response keeps r²SCAN's own gap, which is about 0.8 eV on its k-mesh, though a mesh can miss the band edges. The cell is clamped, as above its acoustic resonances, so the part that a piezoelectric strain adds is left out.", "The product n³r is largest for about the same light and field as r.", "The ratio of n³r to the clamped permittivity along the field is largest for about the same light and field as r.", "The remaining notes are on the crystal's structure and ground state.", "At its size, the gap in r²SCAN+rVV10 is typically 20 to 40% too narrow, by our tests, and can be under half the real one."]}, "run_times": {"this_property": ["r²SCAN DFPT Raman tensors and χ⁽²⁾ with their ground state (8 atoms, 4×4×4 k-mesh, 7×7×7 k-mesh for the density and further k-points of its own for the field's response): 23 min on 16 vCPUs (AMD EPYC).", "r²SCAN+rVV10 finite-difference Γ-point phonons with their ground state (8 atoms, 200 k-points): 8.7 min on 4 vCPUs (Intel Xeon 6975P-C).", "r²SCAN DFPT permittivity and Born charges with their ground state (8 atoms, 200 k-points, further k-points of its own for the field's response): 5.0 min on 4 vCPUs (Intel Xeon 6975P-C).", "Together these used 7.0 vCPU-hours."]}}